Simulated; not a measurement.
{"formula": "Y3Ga5HfO14", "space_group": "P321", "property": "dielectric response", "method": {"name": "r²SCAN perturbation theory, at 0 K", "program": "dft"}, "notes": ["The indices and the reflectance, at normal incidence, hold well below the gap and above the vibrations, and the polarisability is by Clausius and Mossotti's relation. A single permittivity is a mean over directions, and the single index and the reflectance follow from the mean electronic permittivity. The principal indices are listed lowest first, and the birefringence is their spread.", "Tensors have x along a and y in the plane of a and b, and a Born tensor is that of the atom at its site's listed position, with a row for each direction of the field. An element's sites are numbered in the structure's order.", "The listed frequencies are harmonic, at Γ and transverse, with each degenerate set given once, and a negative one is imaginary. Stability away from Γ wasn't calculated.", "The values leave out spin–orbit coupling.", "The remaining notes are on the crystal's structure and ground state.", "The gap in r²SCAN is typically 20 to 30% too narrow, by our tests."], "caution": "Some of these results are doubtful; see the notes after them.", "structure": {"cell": {"a": 8.01, "c": 5.091}, "sites": [["Y", "3e", 0.4253, 0, 0], ["Ga", "2d", "1/3", "2/3", 0.4642], ["Ga", "3f", 0.7537, 0, 0.5], ["Hf", "1a", 0, 0, 0], ["O", "2d", "1/3", "2/3", 0.8186], ["O", "6g", 0.0721, 0.232, 0.7521], ["O", "6g", 0.1338, 0.6718, 0.2874]], "relaxed_in": "r²SCAN", "starting_structure": "a guess, made by putting other elements into another crystal's structure, and relaxing or resizing it with learned potentials"}, "values": {"static_permittivity": null, "electronic_permittivity": 3.77, "ionic_permittivity": null, "refractive_index": 1.94, "principal_refractive_indices": [1.923, 1.923, 1.98], "birefringence": 0.057, "reflectance_below_the_gap": 0.102, "electronic_polarisability_Å3_per_formula_unit": 32.4, "static_permittivity_tensor": null, "electronic_permittivity_tensor": [[3.7, 0, 0], [0, 3.7, 0], [0, 0, 3.92]], "born_charges_e": [{"site": "Y", "mean": 3.84, "tensor": [[4.21, 0, 0], [0, 3.66, -0.13], [0, -0.06, 3.64]]}, {"site": "Ga1", "mean": 2.68, "tensor": [[2.56, -0.08, 0], [0.08, 2.56, 0], [0, 0, 2.92]]}, {"site": "Ga2", "mean": 3.08, "tensor": [[3.21, 0, 0], [0, 2.69, 0.23], [0, -0.07, 3.34]]}, {"site": "Hf", "mean": 4.66, "tensor": [[4.31, 0, 0], [0, 4.31, 0], [0, 0, 5.37]]}, {"site": "O1", "mean": -2.06, "tensor": [[-1.97, 0.07, 0], [-0.07, -1.97, 0], [0, 0, -2.22]]}, {"site": "O2", "mean": -2.3, "tensor": [[-1.97, 0.2, 0.43], [0.27, -2.44, 0.35], [0.36, 0.32, -2.5]]}, {"site": "O3", "mean": -2.14, "tensor": [[-2.3, 0.18, 0.07], [0.08, -2.0, -0.4], [0.02, -0.41, -2.11]]}], "infrared_active_frequencies_cm-1": [-50, 66, 84, 103, 116, 129, 148, 167, 168, 193, 212, 219, 234, 244, 264, 272, 294, 327, 340, 343, 353, 450, 481, 503, 538, 540, 571, 587, 590, 636, 663, 680, 713, 737], "permittivity_that_each_adds": null, "other_optical_frequencies_cm-1": [154, 178, 227, 278, 374, 553, 606, 666, 704, 754], "highest_polar_longitudinal_frequency_cm-1": 751}, "ground_state": {"method": "r²SCAN", "program": "dft", "energy_above_hull_meV_per_atom": 75, "magnetic_order": "none"}, "notes_on_the_results": {"notes": ["The static permittivity is too unsure to count as a result. A vibration at Γ is imaginary, at 50i cm⁻¹, so in r²SCAN the crystal would distort, unless zero-point motion or heat holds it. The ions' response holds only at a minimum. Moving the atoms along the vibration at 50i cm⁻¹ would lower the space group to P3. From the electrons and the real vibrations alone, the static permittivity would be 28.2 in the plane of a and b and 12.2 along c, with a mean of 22.9. That leaves out a polar vibration that came out imaginary or at zero, so a real crystal's value may be far higher for a field along that vibration's dipole.", "The lowest optical vibration's kinetic energy is 65% O and 32% Y, and the highest one's 94% O.", "By site, the lowest vibration's kinetic energy is 62% O3 and 32% Y."], "on_the_method": {"known_error": "In our tests against measurements, in r²SCAN, electronic permittivities under 5, in transition metals' compounds, were typically 10% off (4 crystals)."}}, "run_times": {"this_property": ["r²SCAN DFPT Γ-point phonons, permittivity and Born charges with their ground state (23 atoms, 36 k-points, further k-points of its own for the field's response): 84 s on 16 vCPUs (Intel Xeon)."]}}